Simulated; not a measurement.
{"formula": "MoS2", "space_group": "P6_3/mmc", "property": "point defect", "of": {"defect": "interstitial Cr"}, "method": {"name": "r²SCAN+rVV10 supercell at one k-point, searched from several starting structures in PBEsol, corrected for its size, and set against HSE06's band edges, with the energies of the states that are stable or nearly so from a larger supercell of 114 atoms", "program": "VASP 6.6.1, with our DFT code for the band edges and the permittivity, and pydefect 0.10.1 for the correction", "known_error": "Twenty-nine levels of Ti to Cu, nearly all in tetrahedral semiconductors, were 0.2 eV from measured ones on average, but both in gaps of over 3.5 eV were 0.8 too high; formation energies were 0.5 eV off for Schottky and Frenkel pairs, nearly all in halides, and a like calculation of neutral oxygen vacancies was 0.8 eV off; those tests had no larger supercell."}, "notes": ["Charges from +4 to −4 were calculated, in a supercell of 54 atoms whose images lie 9.5 Å apart. There, at one mean-value k-point, away from Γ, VASP relaxed 47 defect structures with PBEsol, and then, with r²SCAN+rVV10, the best at each charge that the defect held. A relaxation stops, often at its first step in the second functional, once it is predicted to gain under 4 meV more in the first or 8 meV in the second, and that gain is counted. One that runs out of steps may have up to 50 meV left. The size correction (after Kumagai and Oba) uses a static permittivity of 5.8 to 14.8 by axis."], "caution": "Some of these results are doubtful; see the notes after them.", "values": {"host_band_gap_eV": 1.47, "stable_charges": [2, 1, 0], "further_charges_may_be_stable": true, "transition_levels": [{"charges": "+2/+1", "above_valence_band_eV": 0.21, "below_conduction_band_eV": 1.27}, {"charges": "+1/0", "above_valence_band_eV": null, "below_conduction_band_eV": null}], "formation_energy_with_fermi_level_at_valence_band_top_eV": {"+2": 0.5, "+1": 0.71, "0": null}, "formation_energy_with_fermi_level_in_mid_gap_eV": 1.44, "growth_for_these_energies": {"favours_the_defect": "most", "chemical_potentials_from_elements_at_0_K_eV": {"Cr": -0.42}, "in_equilibrium_with": ["elemental Mo", "solid Cr₂S₃ from the Materials Project"]}, "unpaired_electrons": {"+2": 4, "+1": 5}, "capture_of_a_carrier": {"charge_before": 2, "captures": "electron", "zero_phonon_line_eV": 1.27, "relaxation_energy_eV": 0.07, "mean_phonon_energy_meV": null, "huang_rhys_factor": null, "classical_barrier_to_nonradiative_capture_eV": null, "emission_peak_if_radiative_eV": 1.2, "emission_width_at_300_K_eV": 0.14}}, "structure": {"cell": {"a": 3.173, "c": 12.435}, "sites": [["Mo", "2c", "1/3", "2/3", 0.25], ["S", "4f", "1/3", "2/3", 0.6249]], "relaxed_in": "r²SCAN+rVV10", "starting_structure": "a measured one from the Crystallography Open Database"}, "ground_state": {"method": "r²SCAN+rVV10", "program": "our DFT code", "energy_above_hull_meV_per_atom": 0, "magnetic_order": "none"}, "notes_on_the_results": {"notes": ["Aligned by the mean electrostatic potential, HSE06's valence-band top lies 0.28 eV below r²SCAN+rVV10's, and its conduction-band bottom 0.18 eV above r²SCAN+rVV10's, whose gap is 1.02 eV with the supercell's settings. Unless it is said below, a deep level stays put while those edges move, so its depth changes by that edge's shift.", "With r²SCAN+rVV10, VASP also relaxed the states that are stable or nearly so in a larger supercell, of 114 atoms whose images lie 13.8 Å apart, and corrected them likewise. That changed their energies by +0.25 eV at +2, +0.06 eV at +1, −0.01 eV at 0 and −0.01 eV at −1. The results include those changes, while the structures, the relaxation that follows a capture and the energy of any state that wasn't run there are the first cell's. Counting from the valence-band top, the first cell alone gave (+2/+1) at 0.39 eV; (+1/0) not settled. A still larger cell might move (+2/+1) by up to as much again, either way.", "Not every state passed its checks in the larger supercell: at a charge of +3, a carrier that was held in the first cell didn't stay localised there. So that cell gives no settled energy at a charge of +3. Any figure for that charge is only rough, and takes its change from the nearest states that passed, as +0.25 eV at +3.", "The level (+1/0) isn't given: a further electron may well be held like the one before it, but this method can't show how deeply. It isn't known whether the defect can turn negative.", "At a charge of +2, with four unpaired electrons and 89% of the atoms' spin on one Cr, it has 6 S at 2.40 to 2.47 Å. At a charge of +1, with five unpaired electrons and 80% of the atoms' spin on one Cr, it has 6 S at 2.45 Å.", "From its element at 0 K, whatever else that would form, it costs 0.42 eV less.", "At a charge of +2 the defect can capture an electron from the conduction-band bottom, which frees 1.27 eV. The atoms then move, by 1.5 amu^½ Å in mass-weighted distance, and give 0.07 eV to phonons, so the emission peaks at 1.20 eV. They relax too little within the cell for the phonons' energy to be told from noise, but by a classical estimate the band is 0.14 eV wide at half its height at 300 K. As it came, that energy is 31 meV, for a Huang–Rhys factor of 2.3, which is only for information. The two states' parabolas cross 5.0 eV up, which is the classical barrier to capture without light. Any error in HSE06's gap passes into these energies. This isn't the light of a transition within Cr's own d or f shells, which wasn't calculated. With so little relaxation the barrier can't be told from noise either. In our tests in GaN, this method's emission peaks were 0.15 to 0.9 eV too low.", "Where Cr has a partly filled d or f shell, its levels are less sure, since r²SCAN misplaces such a shell. At a charge of +3 a state with five unpaired electrons lay lowest in PBEsol, but had some of its charge in a band. So the one that was kept, with three unpaired electrons, may be an excited state, and that charge more stable than it seems. That near the valence-band top, and at so high a charge, (+2/+1) may not lie in the gap at all, given the error of the correction for the cell's size.", "This method gives each carrier all of its band edge's move from r²SCAN to HSE06, or none of it, though a carrier may really take a part. Carriers that several atoms near the defect share, or that spread widely only in the larger supercell, are given none, which may leave the calculated state too low at a charge of +3 and +2. Carriers in a wide orbital are given all of it, which raises the calculated state by 0.4 eV at a charge of −2, and may be too much. So the energy at a charge of +3 or −2 turns on that, and isn't settled.", "These further numbers aren't settled. By r²SCAN+rVV10's own states, at +4, +3, +2, +1, 0, −1, −2, −3 and −4, (+1/0) lies 0.08 eV inside the conduction band.", "The level (+2/+1) lies inside r²SCAN's own valence band, and would leave the gap if it moved with that edge to HSE06's. Only its likeliest places were calculated, so a lower one may have been missed. Only the nearest neighbours are listed, so longer bonds may be left out.", "At one or more charges, the potentials at the distant atoms, on which the correction for the supercell's size is aligned, disagree among themselves. So that correction is unusually uncertain there, and the values that it's likeliest to spoil aren't given.", "The remaining notes are on the crystal's structure and ground state.", "At its size, the gap in r²SCAN+rVV10 is typically 20 to 40% too narrow, by our tests, and can be under half the real one."]}, "run_times": {"this_property": ["Our DFT code, r²SCAN single point, 2 runs (6 atoms): 4 s (98 k-points) and 9 s (432 k-points) on 4 vCPUs (Intel Xeon).", "Our DFT code, r²SCAN single point with band energies, 4 runs (6 atoms): from 7 s (98 k-points, bands at 8 k-points) to 11 s (98 k-points, bands at 79 k-points) on 4 vCPUs (Intel Xeon), summing to 34 s.", "Our DFT code, HSE06 single point with band energies (6 atoms, 243 k-points, bands at 4 k-points): 47 s on 16 vCPUs (Intel Xeon).", "Our DFT code, r²SCAN DFPT Γ-point phonons, permittivity and Born charges with their ground state (6 atoms, 243 k-points, further k-points of its own for the field's response): 12 s on 16 vCPUs (Intel Xeon).", "pydefect, finite-size charge corrections, 59 runs: 2 to 4 s each on 4 vCPUs, summing to 2.4 min.", "Its runs, timed or not, include those on the perfect crystal, and any on an element, but not those behind its hull of competing phases."]}}